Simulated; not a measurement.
{"formula": "La2MnAl3", "space_group": "P6_3/mmc", "property": "Bader charges", "method": {"name": "r²SCAN, with Bader's analysis of the density", "program": "our DFT code", "known_error": "In our tests on over 100 crystals, our DFT code's and VASP's mean charges of an element differed by 0.01 e in the median, and by about 0.3 e at most, in perchlorates, where our DFT code's match a calculation with all the electrons."}, "notes": ["A Bader charge is not an oxidation state: in a salt it's usually smaller, and in an alloy it also counts how the atoms share the space.", "Our own script averages the atoms' charges, and gives any maximum of the density on a bond between two like atoms of a non-metal or metalloid to those atoms.", "Electrons between the atoms, as in an electride, count as an atom's unless the density has a maximum there.", "The remaining notes are on the crystal's structure and ground state.", "r²SCAN can give a metal moments that are too large, or that the real one lacks, and can choose the wrong order."], "structure": {"cell": {"a": 5.862, "c": 9.026}, "sites": [["La", "4f", "1/3", "2/3", 0.0702], ["Mn", "2a", 0, 0, 0], ["Al", "6h", 0.8354, 0.6708, 0.25]], "relaxed_in": "r²SCAN", "starting_structure": "a calculated one from the Alexandria database"}, "values": {"mean_charges_e": {"La": 1.07, "Mn": -0.36, "Al": -0.6}, "mean_basin_volumes_Å3": {"La": 23.7, "Mn": 20.2, "Al": 22.2}}, "ground_state": {"method": "r²SCAN", "program": "our DFT code", "energy_above_hull_meV_per_atom": 0, "magnetic_order": "antiferromagnetic"}, "run_times": {"this_property": ["Our DFT code, r²SCAN single point with Bader charges (24 atoms, 300 k-points, spin-polarised): 61 s on 16 vCPUs (AMD EPYC)."]}}